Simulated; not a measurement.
{"formula": "NaLiAs2S4", "space_group": "P1", "property": "refractive index and optical absorption", "method": {"name": "r²SCAN by independent particles, moved to HSE06's gap, without excitons, local fields, phonons or spin–orbit coupling", "program": "dft", "known_error": "In our tests on 54 crystals with direct gaps over 1.2 eV, it missed the refractive index measured below the gap by 3% on average, while Abbe numbers were about a quarter too high, and absorption near the edge was often only half the measured."}, "notes": ["The onsets share the error of HSE06's gap. In our tests on 150 semiconductors to which it gave 1 to 4 eV, HSE06 missed the measured gap by 0.3 eV on average, and was up to about 1 eV too narrow in ionic ones.", "Coordinates of k are in the reciprocal axes of the conventional cell.", "The remaining notes are on the crystal's structure and ground state.", "The gap in r²SCAN is typically 20 to 30% too narrow, by our tests."], "values": {"refractive_index_at_long_wavelengths": 2.52, "electronic_permittivity": 6.33, "refractive_index_at_589_nm": 2.84, "refractive_index_at_589_nm_by_polarisation": {"at 42° from c": 2.62, "along b": 2.78, "at 14° from a": 3.1}, "birefringence_at_long_wavelengths": 0.27, "birefringence_at_589_nm": 0.477, "abbe_number": null, "onset_of_direct_absorption_at_1_per_μm_eV": 2.19, "onset_above_band_gap_eV": 0.07, "onset_of_direct_absorption_at_10_per_μm_eV": 2.67, "direct_absorption_at_589_nm_per_μm": 0, "efficiency_of_an_ideal_solar_cell_0.5_μm_thick_by_direct_absorption_percent": 17.4}, "structure": {"cell": {"a": 5.515, "b": 5.639, "c": 6.629, "alpha": 67.3, "beta": 68.73, "gamma": 89.73}, "sites": [["Na", "1a", 0, 0, 0], ["Li", "1a", 0.4954, 0.4662, 0.0154], ["As", "1a", 0.3216, 0.7432, 0.4414], ["As", "1a", 0.8242, 0.3166, 0.4348], ["S", "1a", 0.2186, 0.3178, 0.4931], ["S", "1a", 0.4757, 0.9533, 0.0558], ["S", "1a", 0.6965, 0.6673, 0.5321], ["S", "1a", 0.9656, 0.4796, 0.0487]], "relaxed_in": "r²SCAN", "starting_structure": "a calculated one from the Materials Project"}, "ground_state": {"method": "r²SCAN", "program": "dft", "energy_above_hull_meV_per_atom": 6, "magnetic_order": "none"}, "notes_on_the_results": {"notes": ["Every transition is moved up by 0.51 eV, which makes the least direct gap 2.13 eV, as in HSE06. That is also its band gap, to within 0.02 eV.", "The transition across r²SCAN's least direct gap, at a point near k = (0, 0.5, 0.19), is weak: its Kane energy 2|p|²/m is 0.36 eV, as a mean over polarisations. The first transition at that point whose mean Kane energy is 1 eV or more lies 1.92 eV higher.", "Some polarisation reaches 1 per μm at 2.16 eV, and at 2.54 eV all of them do, a spread of 0.38 eV. The first polarisation lies at 15° from a and the last nearly perpendicular to the ab plane, 83° apart.", "Up to 9 eV, the mean ε₂, smoothed by 0.1 eV, has peaks of 5.9 at 3.9 eV, 7.6 at 5.5 eV, 6.7 at 7.3 eV and 7.1 at 8.6 eV.", "The mean index rises by 0.4211 from 656 to 486 nm, for an Abbe number of 4.4, which doesn't count, since the crystal absorbs at or near those wavelengths.", "Sunlight (AM1.5G) offers 12.0 mA/cm² above the band gap of 2.12 eV, of which a film 500 nm thick on a mirror, with no reflection at its front, absorbs 10.4. With only the radiative loss of a perfect absorber with that gap, a film's efficiency would be 17.4%."]}, "run_times": {"this_property": ["HSE06 single point with band energies (8 atoms, 4×4×4 k-mesh, bands at 6 k-points): 42 s on 16 vCPUs (AMD EPYC).", "r²SCAN single point with independent-particle optics (8 atoms, 100 k-points, 67 bands, k·p interpolation between the k-points): 37 s on 4 vCPUs (AMD EPYC).", "r²SCAN single point with independent-particle optics (8 atoms, 100 k-points, 1 k-point for the optics, 14 empty bands): 16 s on 4 vCPUs (AMD EPYC).", "Together these used 15 vCPU-minutes."]}}